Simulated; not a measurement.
{"formula": "SrCaB2O5", "space_group": "Pbca", "property": "relaxed structure and formation energy", "method": {"name": "r²SCAN", "program": "dft", "known_error": "On oxides and halides in our tests, it missed measured formation enthalpies by 0.07 eV per atom and volumes by 1% on average. Its competing phases and elements may have used any of our builds. Put on one zero, their energies agreed within 0.13 meV per atom in nine of ten, but about one magnetic run in fifty ended in another state."}, "notes": ["A learned potential took the relaxation's first steps, and DFT finished it. No distortion of lower symmetry was looked for, except any that an order of spins or orbitals brings, so the crystal may be unstable against one.", "The hull is built from a list of measured and predicted phases of these elements, in the same method. Most of those were relaxed by a learned potential and then loosely by DFT, which in a few left the potential's cell as it was.", "A label such as B1 counts that element's sites, in the structure's order.", "The formation energy is relative to fcc Sr (ferromagnetic in r²SCAN, unlike the real metal; the moments lower that metal by about 8 meV per Sr atom), fcc Ca, α-rhombohedral B and O₂ molecules.", "Our list of phases has no other structure of this formula, so none was compared.", "The gap in r²SCAN is typically 20 to 30% too narrow, by our tests."], "structure": {"cell": {"a": 5.86, "b": 12.705, "c": 12.147}, "sites": [["Sr", "8c", 0.1131, 0.0845, 0.1205], ["Ca", "8c", 0.122, 0.2377, 0.868], ["B", "8c", 0.1188, 0.1756, 0.6108], ["B", "8c", 0.1236, 0.5128, 0.8793], ["O", "8c", 0.0032, 0.7298, 0.8124], ["O", "8c", 0.0879, 0.066, 0.6017], ["O", "8c", 0.1071, 0.0831, 0.3307], ["O", "8c", 0.1779, 0.0591, 0.911], ["O", "8c", 0.2271, 0.7249, 0.5447]], "relaxed_in": "r²SCAN", "before_relaxation": {"source": "a guess, made by putting other elements into another crystal's structure, and relaxing or resizing it with learned potentials", "space_group": "Pbca", "cell": {"a": 5.877, "b": 12.744, "c": 12.189}, "sites": [["Sr", "8c", 0.118, 0.0826, 0.1225], ["Ca", "8c", 0.1237, 0.238, 0.8697], ["B", "8c", 0.1169, 0.1784, 0.6135], ["B", "8c", 0.1237, 0.5142, 0.8791], ["O", "8c", 0.0053, 0.7331, 0.8106], ["O", "8c", 0.087, 0.0688, 0.6055], ["O", "8c", 0.1051, 0.082, 0.3324], ["O", "8c", 0.1787, 0.0596, 0.9122], ["O", "8c", 0.23, 0.7269, 0.5474]]}}, "values": {"formation_energy_eV_per_atom": -3.054, "energy_above_hull_meV_per_atom": 0, "cohesive_energy_eV_per_atom": 6.44, "band_gap_eV": 5.45, "gap_is_direct": true, "least_direct_gap_eV": 5.45, "density_g_per_cm3": 3.37, "volume_Å3_per_atom": 12.56, "magnetic_order": "none", "dimensions_of_bonding": 3, "is_polar": false, "nearest_neighbours_Å": {"B–O": 1.36, "Ca–O": 2.3, "Sr–O": 2.53}, "neighbours": {"Sr": "9 O at 2.53 to 3.34 Å [1 more O at 3.88 Å]", "Ca": "6 O at 2.30 to 2.37 Å [CaO₆ octahedron, angles 81 to 102°]", "B1 and B2": "3 O at 1.36 to 1.43 Å", "O1": "1 B at 1.36 Å, 2 Ca at 2.30 and 2.31 Å and 1 Sr at 2.59 Å", "O2": "2 B at 1.41 and 1.43 Å (124° apart) and 1 Sr at 2.60 Å", "O3": "1 B at 1.36 Å, 1 Ca at 2.32 Å and 3 Sr (1 at 2.55, 1 at 2.95 and 1 at 3.02 Å)", "O4": "1 B at 1.36 Å, 1 Ca at 2.35 Å and 2 Sr at 2.53 and 2.59 Å", "O5": "1 B at 1.36 Å, 2 Ca at 2.31 and 2.37 Å and 2 Sr at 2.76 and 3.34 Å"}, "shortest_distances_of_other_pairs_Å": {"Sr–B": 3.05, "Sr–Ca": 3.63, "Sr–Sr": 3.86}, "lowest_mixture_of_other_formulas": [{"formula": "Ca3(BO3)2", "space_group": "R-3c", "share_of_atoms": 0.407, "formation_energy_eV_per_atom": -3.146, "structure_is_from": "the Materials Project"}, {"formula": "SrB2O4", "space_group": "P2_1/c", "share_of_atoms": 0.389, "formation_energy_eV_per_atom": -2.923, "structure_is_by_analogy": true}, {"formula": "Sr3(BO3)2", "space_group": "R-3c", "share_of_atoms": 0.204, "formation_energy_eV_per_atom": -3.097, "structure_is_from": "the Materials Project"}], "energy_above_that_mixture_meV_per_atom": -5}, "notes_on_the_results": {"notes": ["Through its 9 O, Sr shares faces with 2 Ca, edges with 3 Sr, 2 Ca and 3 B, and corners with 4 Sr, 1 Ca and 4 B. Through its 6 O, Ca shares faces with 2 Sr, edges with 2 Sr, and corners with 1 Sr, 4 Ca (Ca–O–Ca 125 to 137°) and 6 B. Through its 3 O, B1 shares an edge with 1 Sr, and corners with 2 Sr, 4 Ca and 1 B (B–O–B 124°). Through its 3 O, B2 shares edges with 2 Sr, and corners with 2 Sr, 2 Ca and 1 B (B–O–B 124°).", "The SrB₂O₄ in the mixture lies 7 meV per atom below a measured form, which is in space group Pbcn (COD 2004652).", "The relaxed crystal is itself among the listed phases, one built by analogy with a form of SrCdB₂O₅.", "No moments survive from a start with parallel spins.", "The band gap is direct, at Γ."]}, "run_times": {"relaxation_and_ground_state": ["The learned potential PET-MAD, first guess at the structure, which DFT may not use (72 atoms): 35 s on 4 vCPUs (AMD EPYC).", "r²SCAN single point, 2 runs (72 atoms): 26 s (12 k-points, spin-polarised) and 27 s (63 k-points) on 16 vCPUs (AMD EPYC).", "r²SCAN relaxation (72 atoms, 12 k-points, 6 steps): 32 s on 16 vCPUs (AMD EPYC).", "r²SCAN single point with band energies, 2 runs (72 atoms, 12 k-points): 16 s (bands at 4 k-points) and 46 s (bands at 50 k-points) on 16 vCPUs (AMD EPYC).", "Together these used 42 vCPU-minutes."]}}